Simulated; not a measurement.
{"formula": "La2(C3H2O6)3·6H2O", "space_group": "R32", "property": "lattice thermal conductivity", "of": {"temperature_K": 300}, "method": {"name": "the phonons' Boltzmann equation with three-phonon, four-phonon and isotope scattering, and wave-like tunnelling between branches, on forces from r²SCAN+rVV10", "program": "The DFT code, phono3py 4.13 and FourPhonon 1.3, with our own scripts for the force constants", "known_error": "In our tests near 300 K, some in PBEsol, crystals that were too anharmonic for this method or had imaginary modes came out at 0.3 to 4 times the measured value."}, "notes": ["An element's sites are numbered in the order in which the structure lists them.", "Wavevectors q are in the reciprocal axes of the conventional cell.", "The remaining notes are on the crystal's structure and ground state.", "The gap in r²SCAN+rVV10 is typically 20 to 30% too narrow, by our tests."], "caution": "Some of these results are doubtful; see the notes after them.", "values": {"conductivity_W_per_m_K": null}, "structure": {"cell": {"a": 9.725, "c": 21.002}, "sites": [["La", "6c", 0, 0, 0.2282], ["H", "18f", 0.0234, 0.832, 0.647], ["H", "18f", 0.0707, 0.5724, 0.7838], ["H", "18f", 0.0923, 0.8436, 0.8759], ["C", "9d", 0.462, 0, 0], ["C", "18f", 0.0189, 0.3073, 0.3918], ["O", "18f", 0.0084, 0.8259, 0.1439], ["O", "18f", 0.0351, 0.2759, 0.7602], ["O", "18f", 0.0573, 0.4929, 0.2683], ["O", "18f", 0.0589, 0.858, 0.3186]], "relaxed_in": "r²SCAN+rVV10", "starting_structure": "a measured one from the Crystallography Open Database"}, "ground_state": {"method": "r²SCAN+rVV10", "program": "dft", "energy_above_hull_meV_per_atom": 74, "magnetic_order": "none"}, "notes_on_the_results": {"notes": ["The conductivity isn't settled, since the calculation gives its phonons a mean width of 43.5% of their frequencies, counting none as over 100%, which is too wide for the method, whose limit is 8%. That width may be the method's error, since the crystal has stiff bonds, with phonons up to 3588 cm⁻¹, and where such bonds swing, as in a molecular ion, this method can overstate four-phonon scattering. Without four-phonon scattering, whose calculated rates are unsure once they are so high, the mean width would be 6.3%. The fitted force constants give no imaginary phonon.", "Much of the heat would pass by tunnelling between modes, which this method overestimates in a crystal of weakly bound layers, chains or molecules. The solution itself came to 1.22 W/(m K), as a mean over directions. That and the figures below may be far off, and count as no values. In our tests, crystals that were too anharmonic mostly came out at 0.4 to 0.9 times their measured conductivities, but CuI at 4 times. The force constants were fitted to the forces in 48 randomly displaced supercells, with Born charges found by perturbation theory with r²SCAN.", "By direction, the solution came to 1.34 W/(m K) in the plane of a and b, and 0.99 along c. The lowest isn't settled, since much of it is tunnelling between modes, which this method overestimates across weakly bound layers or chains.", "The heat capacity is 1.88 MJ/(m³ K). In displacements as large as classical thermal motion's, the cubic forces are 14% of the harmonic ones. The strongest bonds set that figure, which says little of a loosely held atom. Over all the modes, most of which carry little heat, the phonons' widths are on average 43.5% of their frequencies, and would be 6.3% without four-phonon scattering. Four-phonon collisions make 66% of the scattering of those that carry the heat.", "Half of the heat is carried by phonons below 28 cm⁻¹, and nine tenths below 305, in a spectrum that reaches 3588 and whose widest gap runs from 1688 to 2958. Half is carried by free paths of over 3.1 nm, in modes that hold 0.21% of the heat capacity. Half is carried by phonons that are faster than 2.4 km/s, and half by those that live longer than 1.3 ps. These medians follow whichever modes still carry the heat, so more scattering can raise them.", "By frequency, in steps of 50 cm⁻¹ from zero, the shares of the heat are 71, 4, 4, 2, 6, 2 and 6%, with 5% above 350. By branch, counted from the lowest at each wavevector, the first 6 carry 20, 42, 9, 0, 1 and 0%, and the other 153 together 27%.", "These are the 8 modes with the largest shares of the heat on this mesh of 225 wavevectors, each with its number of equivalent wavevectors, its frequency, speed and lifetime, and their joint share: branch 2 at q = (1/5, 0, 0), ×6, 24 cm⁻¹, 3.3 km/s, 2.3 ps, 12.9%; branch 2 at q = (0, 0, 1/3), ×2, 18 cm⁻¹, 3.1 km/s, 7.2 ps, 7.6%; branch 2 at q = (0, 1/5, 1/3), ×6, 20 cm⁻¹, 2.1 km/s, 3.9 ps, 7.0%; branch 3 at q = (0, 0, 1/3), ×2, 23 cm⁻¹, 4.3 km/s, 3.0 ps, 6.2%; branch 1 at q = (0, 0, 1/3), ×2, 16 cm⁻¹, 3.0 km/s, 5.0 ps, 5.1%; branch 1 at q = (0, 1/5, 2/3), ×6, 29 cm⁻¹, 2.6 km/s, 2.3 ps, 4.9%; branch 1 at q = (0, 1/5, 1/3), ×6, 19 cm⁻¹, 2.0 km/s, 2.5 ps, 4.1%; branch 2 at q = (0, 2/5, 1/3), ×6, 41 cm⁻¹, 3.4 km/s, 0.92 ps, 3.2%. The modes nearest Γ also stand for the longer waves that the mesh misses, so their shares, and those of the lowest frequencies, depend on the mesh. The four-phonon rates are sampled at random, so the lifetime and share of a mode that is scattered mostly that way can be far off.", "It would be 23% higher without four-phonon scattering, the same with one isotope of each element, and the same by relaxation times, which treat every collision as resisting the flow. Tunnelling between modes gives 94% of it, or 1.1 W/(m K), which is left out of the shares of the heat above. In grains of 100 nm, whose walls scatter every phonon, it is 1.22 W/(m K), or 100% as much. That includes 1.1 W/(m K) of tunnelling, which was calculated again with the walls' scattering added to the modes' widths. Of the heat in those grains, tunnelling aside, half is carried below 28 cm⁻¹ and nine tenths below 320, and the lowest three branches carry 70%. Tunnelling isn't calculated again for the mean values without four-phonon scattering and with one isotope of each element, but is held at 1.1 W/(m K).", "By the fitted force constants, the lowest optical mode at Γ is 48 cm⁻¹, with 92% of its kinetic energy on O (54% on O1 and 34% on O3); and the lowest mode of the waves that double the cell, at q = (0, 1/2, 1), is 38 cm⁻¹, with 45% of its kinetic energy on O (12% on O1 and 12% on O4), 41% on La and 11% on C. Under 40 cm⁻¹ the fit can be off by tens of cm⁻¹, and can hide a weak instability. A mode can be low because its atoms are heavy, so these shares needn't show which atom is held most loosely.", "At 300 K its phonons are strongly damped. Heat then also shifts their frequencies, which is left out, and can change the value by a third or more. The widths and the four-phonon share may be too high, and the conductivity too low, since the crystal has stiff bonds, with phonons up to 3588 cm⁻¹, and where such bonds swing, as in a molecular ion, this method can overstate four-phonon scattering. Hydrogen's zero-point motion is large, and its effect on the force constants is left out. In our test, r²SCAN gave LiH 1.5 times its measured conductivity, and NaH 3 times a pressed pellet's.", "A separate calculation of its harmonic spectrum, by frozen waves, found no imaginary mode at its own wavevectors."]}, "run_times": {"this_property": ["Drawing of randomly displaced supercells: 8 s on 4 vCPUs (Intel Xeon).", "r²SCAN+rVV10 single point, 52 runs: from 13 s (159 atoms, 4 k-points) to 88 s (212 atoms, 4 k-points) on 16 vCPUs (Intel Xeon), summing to 32 min.", "r²SCAN DFPT permittivity and Born charges with their ground state (53 atoms, 3×3×3 k-mesh, further k-points of its own for the field's response): 33 s on 16 vCPUs (Intel Xeon).", "phono3py and FourPhonon, phonon Boltzmann transport with three-phonon scattering and randomly sampled four-phonon processes, after a fit of force constants to given forces (53 atoms, 225 three-phonon q-points): 20 min on 16 vCPUs (AMD EPYC).", "Together these used 14 vCPU-hours."]}}